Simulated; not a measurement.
{"material": "amorphous Si₅₀K₃₀P₁₂Na₈ oxide", "nominal_atomic_percent": {"K": 12.05, "Na": 3.21, "O": 59.84, "P": 4.82, "Si": 20.08}, "how_its_cells_were_made": "The learned potential PET-MAD-S 1.6 cooled 6 melts of about 100 atoms (starting temperature 3900 to 4500 K) at 85 to 98 K/ps, with its pressure corrected to DFT's, to 45% of their starting temperature, and then to 300 K in a few ps. VASP, in r²SCAN+rVV10 without spin, then relaxed each glass's atoms and volume at 0 K. Springs kept the hot anions from pairing. So fast a quench leaves more disorder than a real glass has, and the composition may really crystallise or unmix.", "cell": "Number 3 of 6. One cell's values scatter about the glass's.", "atoms_in_the_cell": {"K": 12, "Na": 3, "O": 60, "P": 5, "Si": 20}, "structure": {"method": "A learned potential's quench, last relaxed in r²SCAN+rVV10 by our DFT code.", "cubic_cell_side_angstrom": 11.745, "positions_angstrom": {"K": [[6.38, 6.42, 8.89], [1.56, 1.88, 9.09], [0.95, 6.94, 1.54], [8.72, 5.82, 5.01], [6.41, 2.65, 3.25], [6.78, 10.79, 7.56], [9.55, 4.02, 0.98], [2.74, 6.5, 9.23], [4.12, 3.96, 0.11], [5.57, 0.49, 10.99], [9.72, 1.56, 5.09], [10.48, 4.4, 7.68]], "Na": [[1.25, 2.88, 1.06], [3.76, 4.58, 4.62], [11.29, 11.25, 7.63]], "O": [[9.28, 11.15, 6.55], [7.13, 4.75, 1.86], [4.44, 10.89, 8.91], [1.63, 0.47, 1.67], [10.83, 7.3, 8.46], [1.05, 10.26, 3.31], [1.14, 11.22, 10.92], [7.85, 3.29, 5.62], [7.14, 0.83, 1.21], [11.02, 9.72, 0.65], [3.35, 9.02, 10.2], [4.06, 2.24, 7.98], [7.2, 7.03, 2.93], [5.62, 10.83, 4.77], [8.65, 10.15, 11.18], [3.55, 10.95, 0.29], [11.57, 3.28, 11.04], [2.71, 1.66, 11.38], [11.23, 6.02, 5.93], [6.63, 1.84, 7.7], [0.56, 8.11, 10.5], [5.64, 2.93, 10.11], [5.23, 2.51, 5.59], [11.64, 4.71, 2.69], [3.41, 9.53, 5.45], [7.71, 0.06, 3.53], [1.12, 0.98, 4.23], [10.92, 10.06, 9.86], [8.74, 8.98, 8.63], [8.82, 8.77, 1.73], [9.78, 8.5, 6.32], [9.01, 1.94, 2.56], [1.88, 7.45, 6.26], [1.64, 4.98, 11.54], [4.76, 8.44, 8.2], [9.71, 7.84, 10.73], [1.6, 5.61, 4.39], [0.39, 3.4, 4.77], [3.35, 11.48, 3.6], [7.88, 9.56, 4.89], [5.81, 5.21, 3.99], [0.99, 4.5, 9.13], [2.49, 9.49, 7.96], [11.12, 5.69, 10.66], [4.07, 8.37, 0.89], [2.63, 2.58, 5.78], [5.9, 4.09, 7.56], [6.51, 9.57, 2.62], [5.06, 6.22, 1.84], [8.49, 6.47, 7.52], [10.43, 10.06, 4.39], [0.35, 7.92, 4.19], [0.84, 9.84, 5.93], [6.59, 7.9, 0.53], [9.35, 11.38, 1.69], [2.22, 3.68, 3.02], [3.81, 0.28, 6.16], [1.66, 9.23, 0.49], [0.29, 1.55, 6.7], [4.77, 6.37, 10.92]], "P": [[8.29, 0.7, 2.15], [3.9, 9.51, 8.79], [0.55, 4.52, 10.58], [0.99, 4.32, 3.62], [6.31, 5.71, 2.67]], "Si": [[7.28, 8.33, 1.92], [9.47, 9.33, 10.03], [11.05, 7.2, 10.06], [1.1, 2.06, 5.46], [9.42, 7.71, 7.69], [5.1, 7.17, 0.46], [9.33, 9.89, 5.62], [0.39, 9.71, 11.15], [0.19, 9.51, 4.44], [4.02, 10.95, 4.97], [9.46, 10.0, 0.87], [3.95, 1.88, 6.4], [6.93, 10.42, 3.93], [6.6, 3.01, 6.48], [3.18, 9.39, 0.05], [5.53, 2.79, 8.58], [2.26, 0.25, 0.14], [2.19, 9.04, 6.42], [1.78, 11.69, 3.18], [0.7, 6.72, 5.29]]}}, "density": {"method": "The volume that VASP's r²SCAN+rVV10 gave after the learned potential's quench.", "known_error": "It was 4% from the measured density (root mean square) in 45 oxide glasses and dense films.", "g_per_cm3": 2.27}, "thermal_conductivity": {"method": "Calculated by the harmonic theory of Allen and Feldman, in r²SCAN+rVV10 without spin, by our plane-wave PAW DFT code. That relaxed the cell's atoms again at its volume, to 0.003 eV/Å, and found its force constants by perturbation theory, at 500 eV and Γ. They were interpolated to 4×4×4 wavevectors, with the long-ranged forces of the Born charges. A mode's diffusivity sums its couplings to the others by the heat flux, and we gave that sum's delta function a Gaussian's standard deviation of 1.3 meV, which is four spacings of the lower half of the modes. The modes have Bose–Einstein statistics, and the structure is frozen at every temperature. Anharmonicity, the long free paths of sound waves, any electrons' heat and a film's interfaces are left out.", "known_error": "It usually reads low, and it failed its check on films. For about 55 bulk oxide glasses at room temperature, it gave a median 0.8 of the measured value, and 0.65 to 1.1 for eight in ten. About a quarter of those were measured as diffusivities, which we multiplied by our own heat capacities. For 19 oxide and nitride films the median was 0.8 too, but that range was 0.5 to 1.6, and it predicted the changes between one laboratory's films no better than assuming none. In–Zn and In–Ga–Zn oxides read 0.45 to 0.75, and no oxide of Hf or Zr could be checked. Other temperatures are nearly unchecked, and the cold values can be much lower still, as Si₃N₄'s was at 100 K.", "at_300_k_w_per_m_k": 0.501, "along_x_y_and_z_at_300_k_w_per_m_k": [0.549, 0.446, 0.508], "by_temperature_w_per_m_k": {"100 K": 0.303, "150 K": 0.381, "200 K": 0.434, "250 K": 0.472, "300 K": 0.501, "400 K": 0.542, "500 K": 0.569, "600 K": 0.586}}, "dielectric_response": {"method": "Perturbation theory in r²SCAN+rVV10 by our DFT code, on a shifted 2×2×2 mesh, with the ions' part from the harmonic modes at Γ. One soft mode can dominate that part in a cell.", "known_error": "These weren't themselves checked against measurements. In 356 oxide cells both constants were a median 2% above those of a method in VASP, whose static constant erred by about 25% against measured oxides. That one was 1.6 to 1.8 times too high for five of nine films with much La or Zr, and only 0.4 to 0.6 of the four highest measured constants, those of Nb₂O₅, SrTa₂O₆, LaLuO₃ and a bismuth borate.", "electronic_dielectric_constant": 2.14, "static_dielectric_constant": 5.12, "mean_born_charges_e": {"K": 1.16, "Na": 1.06, "O": -1.54, "P": 3.1, "Si": 2.98}}, "run_times": ["r²SCAN+rVV10 relaxation, perturbation theory with a field and Allen–Feldman sums in our DFT code (100 atoms): 545 s on 16 vCPUs (AMD EPYC)."]}